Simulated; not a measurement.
{"formula": "ScHf4N4", "space_group": "I4/m", "property": "orbital make-up of the electronic states", "method": {"name": "r²SCAN, with Löwdin's projections of the states", "program": "our DFT code", "known_error": "In our tests on 61 crystals, our DFT code and VASP agreed within 0.05 eV on a centre and 1 point on a share nine times in ten, but another choice of orbitals often changes a share by 10 to 60% of itself, and typically moves a centre by 0.1 eV, or by 0.3 for an early metal's d and 0.7 for a metal's p."}, "notes": ["Our DFT code projects the states on free atoms' orbitals, made orthogonal by Löwdin's method, and our own script averages over energy, so counts and shares are approximate.", "A shell's centre is the mean energy of the middle 80% of its filled states, over all its element's atoms, and its marks are the means around their 10% and 90% points. Its count includes its share of the bonds, so a formally empty shell has one too.", "What a shell has below the lowest energy that is counted, as in the 2s bands of N, O and F, is left out, so its count can be short.", "Energies are from the Fermi level, and states are counted down to −12 eV. A shell may have gaps between its marks, so its centre is a mean and needn't be a level. Weight in a distant band can pull a mark far out, and the centre too.", "Densities of states are of both spins, and are converged to about 5%, except beside narrow peaks and in dips. Those at the Fermi level are averaged over about 0.1 eV, so beside a steep edge they take in its tail.", "The rest of the states lies in shells that aren't named, such as most elements' outer s, or in no orbital, as between the atoms. Most metals' empty p shells aren't projected on, so their neighbours' counts and shares take in part of that weight.", "The d shell of Sc is wide enough to take in part of the neighbours' states, so its weight in the filled states and at the Fermi level can be too high.", "These states are calculated without spin–orbit coupling, which would split Hf 5d."], "structure": {"cell": {"a": 7.184, "c": 4.498}, "sites": [["Sc", "2a", 0, 0, 0], ["Hf", "8h", 0.1897, 0.3897, 0], ["N", "8h", 0.0994, 0.6976, 0]], "relaxed_in": "r²SCAN", "starting_structure": "a calculated one from the Alexandria database"}, "values": {"filled_shells": {"Sc 3d": {"electrons_per_atom": 1.8, "centre_eV": -2.53, "lower_mark_eV": -6.2, "upper_mark_eV": -0.3}, "Hf 5d": {"electrons_per_atom": 2.5, "centre_eV": -3.95, "lower_mark_eV": -7.0, "upper_mark_eV": -0.6}, "N 2p": {"electrons_per_atom": 4.1, "centre_eV": -5.63, "lower_mark_eV": -7.2, "upper_mark_eV": -4.2}}, "states_at_the_fermi_level_per_eV_per_atom": 0.32, "mean_states_per_eV_per_atom_in_ranges_from_the_fermi_level": {"−1.5 to 0 eV": 0.27, "−0.3 to 0 eV": 0.31, "0 to 0.3 eV": 0.34, "0 to 1.5 eV": 0.38}, "shares_at_the_fermi_level_percent": {"Hf 5d": 59, "Sc 3d": 22, "N 2p": 13, "the rest": 6}, "states_at_the_fermi_level_per_eV_per_atom_of_its_element": {"Sc 3d": 0.62, "Hf 5d": 0.42, "N 2p": 0.094}}, "ground_state": {"method": "r²SCAN", "program": "our DFT code", "energy_above_hull_meV_per_atom": 77, "magnetic_order": "none"}, "notes_on_the_results": {"notes": ["Within 1.5 eV of the Fermi level the density of states, per eV and atom and averaged over about 0.1 eV, is highest (0.46) at the upper end of that range. Within 1.5 eV of the Fermi level it is lowest (0.21) at the lower end of that range."]}, "run_times": {"this_property": ["Our DFT code, r²SCAN single point with density of states (9 atoms, 9×9×9 k-mesh, 17×17×17 k-mesh for the density of states): 32 s on 16 vCPUs (AMD EPYC)."]}}